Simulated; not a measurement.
{"formula": "Ca3InN3", "space_group": "Cmcm", "property": "dielectric response", "method": {"name": "r²SCAN perturbation theory, at 0 K", "program": "dft", "known_error": "In our tests against measurements, in r²SCAN, electronic permittivities of main-group and closed-shell compounds were typically 4% too high (65 crystals), and static ones under 20 were 4% off (85, mostly measured at room temperature)."}, "notes": ["In our tests on crystals that have gaps under 1.5 eV and no Pb or Bi, the electronic permittivity was up to 40% off.", "The indices and the reflectance, at normal incidence, hold well below the gap and above the vibrations, and the polarisability is by Clausius and Mossotti's relation. A single permittivity is a mean over directions, and the single index and the reflectance follow from the mean electronic permittivity. The principal indices are listed lowest first, and the birefringence is their spread.", "Tensors have x along a and y in the plane of a and b, and a Born tensor is that of the atom at its site's listed position, with a row for each direction of the field. An element's sites are numbered in the structure's order.", "The listed frequencies are harmonic, at Γ and transverse, with each degenerate set given once. Stability away from Γ wasn't calculated."], "caution": "Some of these results are doubtful; see the notes after them.", "structure": {"cell": {"a": 9.132, "b": 10.407, "c": 5.031}, "sites": [["Ca", "4c", 0, 0.1026, 0.25], ["Ca", "8g", 0.2464, 0.3791, 0.25], ["In", "4c", 0, 0.6707, 0.25], ["N", "4c", 0, 0.881, 0.25], ["N", "8g", 0.2227, 0.6233, 0.25]], "relaxed_in": "r²SCAN", "starting_structure": "a calculated one from the Open Quantum Materials Database"}, "values": {"static_permittivity": 17.5, "electronic_permittivity": 7.35, "ionic_permittivity": 10.1, "refractive_index": 2.71, "principal_refractive_indices": [2.353, 2.78, 2.963], "birefringence": 0.61, "reflectance_below_the_gap": 0.213, "electronic_polarisability_Å3_per_formula_unit": 19.4, "static_permittivity_tensor": [[18.9, 0, 0], [0, 20.4, 0], [0, 0, 13.0]], "electronic_permittivity_tensor": [[8.78, 0, 0], [0, 7.73, 0], [0, 0, 5.53]], "born_charges_e": [{"site": "Ca1", "mean": 2.64, "tensor": [[3.45, 0, 0], [0, 2.22, 0], [0, 0, 2.24]]}, {"site": "Ca2", "mean": 2.19, "tensor": [[2.0, -0.59, 0], [-0.07, 2.29, 0], [0, 0, 2.27]]}, {"site": "In", "mean": 1.63, "tensor": [[2.79, 0, 0], [0, 2.26, 0], [0, 0, -0.17]]}, {"site": "N1", "mean": -3.17, "tensor": [[-3.65, 0, 0], [0, -3.68, 0], [0, 0, -2.18]]}, {"site": "N2", "mean": -2.73, "tensor": [[-3.29, 0.11, 0], [0.94, -2.69, 0], [0, 0, -2.22]]}], "infrared_active_frequencies_cm-1": [129, 141, 158, 193, 197, 221, 235, 264, 274, 289, 290, 297, 443, 472, 570, 583], "permittivity_that_each_adds": [0.92, 0.14, 0.45, 0.12, 0.24, 0.61, 2.62, 0.01, 0.2, 0.0, 2.22, 0.07, 0.93, 1.52, 0.06, 0.01], "other_optical_frequencies_cm-1": [100, 104, 105, 123, 190, 191, 196, 200, 205, 207, 228, 269, 293, 298, 305, 306, 323, 336, 350, 460, 515, 519, 590], "highest_polar_longitudinal_frequency_cm-1": 608}, "ground_state": {"method": "r²SCAN", "program": "dft", "energy_above_hull_meV_per_atom": 57, "magnetic_order": "none"}, "notes_on_the_results": {"notes": ["The k-mesh may be coarse for the vibrations. It wasn't refined further, since a small error in their forces would change the static permittivity by under 4%.", "The least direct gap is only 0.42 eV in r²SCAN, whose gaps are usually too narrow, so the electronic permittivity and the figures that grow with it may be too large. In our tests r²SCAN's ε∞ was 7% above measurement in GaAs, but 29% in Cu₂O, whose band edge has d states.", "Of the 10.1 that the ions add to the mean permittivity, 2.62 comes from the vibration at 235 cm⁻¹ (kinetic energy 85% N and 14% Ca), 2.22 from that at 290 cm⁻¹ (79% N and 20% Ca) and 1.52 from that at 472 cm⁻¹ (83% N and 11% Ca). The lowest vibration that adds 0.1 or more is at 129 cm⁻¹ (83% Ca and 15% In), and adds 0.92. The polar vibrations' mean frequency, weighted by what each adds and taken over inverse squares, is 230 cm⁻¹.", "The lowest optical vibration's kinetic energy is 46% Ca and 46% In, and the highest one's 99% N.", "The structure's symmetry forbids piezoelectricity.", "The remaining notes are on the crystal's structure and ground state.", "In r²SCAN, a gap as narrow as this crystal's is often half the real one, or less."]}, "run_times": {"this_property": ["r²SCAN DFPT Γ-point phonons, permittivity and Born charges with their ground state (14 atoms, 168 k-points, further k-points of its own for the field's response): 2.4 min on 16 vCPUs (Intel Xeon)."]}}